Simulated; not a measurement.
{"formula": "RbKLi2Te2", "space_group": "P4mm", "property": "relaxed structure and formation energy", "method": {"name": "r²SCAN+rVV10", "program": "dft"}, "notes": ["A learned potential took the relaxation's first steps, and DFT finished it. No distortion of lower symmetry was looked for, except any that an order of spins or orbitals brings, so the crystal may be unstable against one.", "The values with spin–orbit coupling rest on a further run, with no atom moved. All the others leave it out.", "The hull is built from a list of measured and predicted phases of these elements, in the same method. Most of those were relaxed by a learned potential and then loosely by DFT, which in a few left the potential's cell as it was.", "A label such as Te1 counts that element's sites, in the structure's order.", "The formation energy is relative to bcc Rb, bcc K, bcc Li and trigonal Te.", "Our list of phases has no other structure of this formula, so none was compared.", "The gap in r²SCAN+rVV10 is typically 20 to 30% too narrow, by our tests.", "With spin–orbit coupling a gap in r²SCAN+rVV10 is usually too narrow, so it needn't be nearer the real one than the gap without."], "values": {"formation_energy_eV_per_atom": -1.252, "energy_above_hull_meV_per_atom": 4, "cohesive_energy_eV_per_atom": 2.92, "band_gap_eV": 2.94, "gap_is_direct": false, "least_direct_gap_eV": 2.96, "density_g_per_cm3": 3.55, "volume_Å3_per_atom": 30.73, "magnetic_order": "none", "formation_energy_with_spin_orbit_eV_per_atom": -1.246, "band_gap_with_spin_orbit_eV": 2.69, "least_direct_gap_with_spin_orbit_eV": 2.72, "dimensions_of_bonding": 3, "is_polar": true, "nearest_neighbours_Å": {"Li–Te": 2.86, "K–Li": 3.54, "Rb–Li": 3.6}, "neighbours": {"Rb": "4 Li at 3.60 Å, 5 Te (1 at 3.62 and 4 at 3.63 Å) and 4 K at 4.29 Å [1 more Te at 4.16 Å]", "K": "4 Li at 3.54 Å, 6 Te (4 at 3.60, 1 at 3.71 and 1 at 4.07 Å) and 4 Rb at 4.29 Å [KTe₆ octahedron, uneven bonds, angles 73 to 107°]", "Li": "4 Te (2 at 2.86 and 2 at 2.87 Å), 4 Li at 3.44 Å, 2 K at 3.54 Å and 2 Rb at 3.60 Å [LiTe₄ tetrahedron, angles 106 to 117°]", "Te1": "4 Li at 2.87 Å, 4 K at 3.60 Å and 1 Rb at 3.62 Å", "Te2": "4 Li at 2.86 Å, 4 Rb at 3.63 Å and 1 K at 3.71 Å"}, "lowest_mixture_of_other_formulas": [{"formula": "KLiTe", "space_group": "P4/nmm", "share_of_atoms": 0.5, "formation_energy_eV_per_atom": -1.26, "structure_is_from": "the Materials Project"}, {"formula": "RbLiTe", "space_group": "P4/nmm", "share_of_atoms": 0.5, "formation_energy_eV_per_atom": -1.252, "structure_is_by_analogy": true}], "energy_above_that_mixture_meV_per_atom": 4}, "structure": {"cell": {"a": 4.867, "c": 7.782}, "sites": [["Rb", "1a", 0, 0, 0], ["K", "1b", 0.5, 0.5, 0.3293], ["Li", "2c", 0.5, 0, 0.6598], ["Te", "1a", 0, 0, 0.4655], ["Te", "1b", 0.5, 0.5, 0.8525]], "relaxed_in": "r²SCAN+rVV10", "before_relaxation": {"source": "a calculated one from the Open Quantum Materials Database", "space_group": "P4mm", "cell": {"a": 4.872, "c": 7.846}, "sites": [["Rb", "1a", 0, 0, 0], ["K", "1b", 0.5, 0.5, 0.33], ["Li", "2c", 0.5, 0, 0.661], ["Te", "1a", 0, 0, 0.4683], ["Te", "1b", 0.5, 0.5, 0.8525]]}}, "notes_on_the_results": {"notes": ["Through its 4 Te, Li shares edges with 4 Li, and corners with 4 Li (Li–Te–Li 116 to 117°). That count leaves out Rb and K.", "No moments survive from a start with parallel spins.", "The band gap is indirect, from Z to Γ. The least direct gap lies at Γ."], "on_the_method": {"known_error": "On compounds with a large volume per atom in our tests, it missed measured formation enthalpies by 0.06 eV per atom and volumes by 1.7% on average. Its competing phases and elements may have used any of our builds. Put on one zero, their energies agreed within 0.13 meV per atom in nine of ten, but about one magnetic run in fifty ended in another state."}}, "run_times": {"relaxation_and_ground_state": ["The learned potential PET-MAD, first guess at the structure, which DFT may not use (6 atoms): 13 s on 4 vCPUs (AMD EPYC).", "r²SCAN+rVV10 single point, 3 runs (6 atoms): from 10 s (36 k-points) to 17 s (192 k-points) on 4 vCPUs (Intel Xeon), summing to 39 s.", "r²SCAN+rVV10 relaxation (6 atoms, 75 k-points, 5 steps): 14 s on 4 vCPUs (Intel Xeon).", "r²SCAN+rVV10 single point with band energies, 2 runs (6 atoms, 75 k-points): 6 s (bands at 11 k-points) and 20 s (bands at 59 k-points) on 4 vCPUs.", "r²SCAN+rVV10+SOC single point with band energies (6 atoms, 36 k-points, bands at 10 k-points): 17 s on 4 vCPUs (Intel Xeon).", "r²SCAN+rVV10+SOC single point with band energies (6 atoms, 36 k-points, with a search for the band edges over many further k-points): 6 s on 16 vCPUs (Intel Xeon).", "Together these used 8.9 vCPU-minutes."]}}